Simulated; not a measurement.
{"formula": "TaV5Ga6", "space_group": "P2/m", "property": "magnetic ground state among collinear orders", "method": {"name": "r²SCAN", "program": "dft", "known_error": "On metals of V to Ni other than oxides and halides in our tests, it told rightly whether a magnet has a net moment or is an antiferromagnet in 82 of 96, made strong magnets' net moments 14% too large on average, and gave moments to 13 of 22 that have no magnetic order. Its competing phases and elements may have used any of our builds. Put on one zero, their energies agreed within 0.13 meV per atom in nine of ten, but about one magnetic run in fifty ended in another state."}, "notes": ["The moments are spins alone, and a site's is that within a sphere whose radius is about 0.4 of its atom's shortest bond.", "A label such as V1 counts that element's sites, in the structure's order.", "The values with spin–orbit coupling rest on a further run, with no atom moved and the spins started along c. All the others leave it out.", "Plain r²SCAN's moments in the antiferromagnetic metals that we tested were about right where the measured ones are large, but 1 to 2 μB too high where those are about 2 μB or less. Plain r²SCAN also gives moments, small or large, to many metals that have no magnetic order.", "r²SCAN's large moments on V made several metals' volumes over 5% too large in our tests."], "caution": "Some of these results are doubtful; see the notes after them.", "structure": {"cell": {"a": 4.782, "b": 5.471, "c": 6.723, "beta": 90.78}, "sites": [["Ta", "1a", 0, 0, 0], ["V", "1b", 0, 0.5, 0], ["V", "2m", 0.3376, 0, 0.3331], ["V", "2n", 0.3249, 0.5, 0.3308], ["Ga", "2j", 0.5, 0.2562, 0], ["Ga", "4o", 0.1711, 0.2522, 0.6629]], "relaxed_in": "r²SCAN", "starting_structure": "a calculated one from the Alexandria database"}, "values": {"magnetic_order": "antiferromagnetic", "kind_of_order_is_decided_in_this_method": true, "net_moment_μB_per_formula_unit": 0.0, "site_moments_μB": {"Ta": [0.46, -0.46], "V1": [1.3, -1.3], "V2": [1.64, -1.64], "V3": [1.71, -1.71]}, "with_spin_orbit": {"sizes_of_spin_moments_μB": {"Ta": 0.46, "V": {"from": 1.32, "to": 1.72}}}, "without_it_on_the_same_k_points": {"sizes_of_spin_moments_μB": {"Ta": 0.47, "V": {"from": 1.32, "to": 1.72}}}, "list_of_orders": [{"order": "the ground state's order (spins opposed in all of the V1–V3 pairs at 2.70 Å and all of the V2–V2 pairs at 2.71 Å)", "energy_meV_per_magnetic_atom": -107}, {"order": "spins opposed in half of the V1–V3 pairs at 2.70 Å and all of the V2–V2 pairs at 2.71 Å (0.3 to 1.5 μB on V)", "energy_meV_per_magnetic_atom": -53}, {"order": "spins opposed in all of the V1–V3 pairs at 2.70 Å and none of the V2–V2 pairs at 2.71 Å (0.9 to 1.2 μB on V)", "energy_meV_per_magnetic_atom": -35}, {"order": "parallel spins (0.2 μB on only 1/5 of the V)", "energy_meV_per_magnetic_atom": 0}]}, "ground_state": {"method": "r²SCAN", "program": "dft", "energy_above_hull_meV_per_atom": 53}, "notes_on_the_results": {"notes": ["By their coarse meshes of k-points, the list's energies can be several meV off.", "Spins are opposed in all of the V1–V3 pairs at 2.70 Å and in all of the V2–V2 pairs at 2.71 Å.", "This is the lowest state found from 40 collinear starts. The list's distances and energies, per V, are from rougher runs with fewer k-points, on one structure close to the final one. With the two compared states relaxed and with the full k-points, this state lies 50 meV per V below the state that parallel spins led to. Some spins of a parallel start turned over by themselves, so there is no relaxed parallel state to compare with."]}}